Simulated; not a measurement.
{"formula": "SrMgIn2", "space_group": "P4/mmm", "property": "electric field gradients and quadrupole couplings", "method": {"name": "r²SCAN", "program": "dft", "known_error": "In our tests on 74 crystals, 83 quadrupole couplings of various elements lay typically 10% from the measured ones, and within 25% four times in five, though small ones can be far off."}, "notes": ["The gradients are for atoms at rest. Vzz is the tensor's principal value of largest size. A coupling is the size of eQVzz/h, for the isotope's tabulated quadrupole moment Q (Stone, IAEA, INDC(NDS)-0833, 2021).", "Spin–orbit coupling is left out, which can move the gradients at and beside In. In our tests it moved some heavy elements' by next to nothing, and Bi's in Bi₂Se₃ by over half."], "caution": "Some of these results are doubtful; see the notes after them.", "values": {"sites": {"Sr": {"Vzz_1e21_V_per_m2": -3.82, "asymmetry": 0.0, "isotope": "87Sr", "quadrupole_coupling_size_MHz": 28.2, "highest_NQR_line_MHz": 4.7}, "Mg": {"Vzz_1e21_V_per_m2": -0.21, "asymmetry": 0.0, "isotope": "25Mg", "quadrupole_coupling_size_MHz": 0.997, "highest_NQR_line_MHz": 0.299}, "In": {"Vzz_1e21_V_per_m2": -7.46, "asymmetry": 0.0, "Vzz_axis": "along c (towards a neighbouring In)", "isotope": "115In", "quadrupole_coupling_size_MHz": 139, "highest_NQR_line_MHz": 23.2}}}, "structure": {"cell": {"a": 3.758, "c": 7.751}, "sites": [["Sr", "1a", 0, 0, 0], ["Mg", "1b", 0, 0, 0.5], ["In", "2h", 0.5, 0.5, 0.2957]], "relaxed_in": "r²SCAN", "starting_structure": "a calculated one from the Alexandria database"}, "ground_state": {"method": "r²SCAN", "program": "dft", "energy_above_hull_meV_per_atom": 91, "magnetic_order": "none"}, "notes_on_the_results": {"notes": ["By Löwdin's projections, In's p orbital along the axis of Vzz holds 0.87 electrons, and the two across it 0.81 each on average. These counts move charge from anions to cations, so they compare only between sites with like neighbours, and to about 0.03 electron. In our tests an imbalance of under 0.2 electron followed the gradient poorly.", "At Sr and Mg, a coarser mesh of k-points may change the gradient by up to a quarter, or by 0.04 × 10²¹ V/m² where it is small.", "The remaining notes are on the crystal's structure and ground state.", "Another structure of this formula, one from Alexandria in space group Pnma, lies 65 meV per atom below the crystal."]}, "run_times": {"this_property": ["r²SCAN single point with electric field gradients (4 atoms, 8,820 k-points): 18 s on 16 vCPUs (Intel Xeon).", "r²SCAN single point with electric field gradients (4 atoms, 3,584 k-points): 30 s on 4 vCPUs (Intel Xeon).", "r²SCAN single point (4 atoms, 1,960 k-points): 25 s on 4 vCPUs (Intel Xeon).", "Together these used 8.5 vCPU-minutes."]}}